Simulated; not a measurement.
{"material": "amorphous Si₇₁H₁₆N₁₃ at 2.346 g/cm³", "family": "covalent amorphous films", "design": {"base": "Si", "second": "N", "second_percent": 13, "third": "H", "third_percent": 16, "fourth": null, "fourth_percent": 0, "packing": 99}, "nominal_atomic_percent": {"H": 16.0, "N": 13.0, "Si": 71.0}, "method": "One cell of this glass, which learned potentials quenched from the melt and DFT then relaxed. One cell's values scatter about the glass's. Springs hindered gas molecules from forming while it was hot, and where there is Si they also hinder any O from bonding to C or H. The density is an input. So fast a quench leaves far more dangling bonds than a real film has, and the composition may really crystallise or unmix. VASP then calculated the cells in r²SCAN+rVV10 at one k-point, without spin. A cell counts as relaxed if no force is over 0.15 eV/Å. A learned potential proposes how the ions follow a strain or a field, and directions in which it slides are pinned. That can leave one cell's modulus a fifth too high. The moduli are Voigt's averages, an upper bound. Neighbours are counted within 0.4 Å of the sum of their covalent radii but not across four-membered rings, and their means are over the atoms other than hydrogen. The mean bond length averages each kind of bond's median, and leaves out bonds to hydrogen. The formation energy is from the elements' crystals and molecules, whose runs had their own cutoff and k-meshes, with no correction. The electrons' responses are plain r²SCAN's. The spectrum is of independent electrons on a finer mesh, with the empty bands raised by HSE06's shift. The index is at 633 nm, from ε∞ in a finite field, with that spectrum's dispersion. A defect's absorption can pull a cell's index below √ε∞.", "check_against_measurements": {"summary": "Against measurements on deposited films, at their measured densities, this method's mean error, and its root-mean-square error in a change, were: Young's modulus 15% high and 31% (9 cases, and 4 with no value); index 31% high and 76% (10 cases, and 7 with no value); dielectric constant κ 4% low and 23% (13 cases, and 1 with no value). Over amorphous materials of all sorts, they were 1% high and 2% for 50 bond lengths, and 1% high and 13% for 53 coordination numbers. The index did no better than predicting no change. No formation energy or thermal conductivity was compared.", "properties": {"Young's modulus": {"bar": "missed, with an error in a change of 31%, against a bar of 22% and 143% for predicting no change", "least_change_taken_as_resolved": "37%"}, "dielectric constant κ": {"bar": "missed, with an error in a change of 23%, against a bar of 15% and 40% for predicting no change", "least_change_taken_as_resolved": "27%"}, "mean bond length": {"bar": "missed, with an error in a change of 2.7% among films, against a bar of 2% and 22% for predicting no change", "least_change_taken_as_resolved": "4%"}, "mean coordination number": {"bar": "missed, with an error in a change of 13% (15% among films), against a bar of 10% and 69% for predicting no change", "least_change_taken_as_resolved": "17%"}}, "failed": {"refractive index": "an error in a change of 76%, against a bar of 3.5% and 18% for predicting no change"}}, "atoms_in_the_cell": {"H": 17, "N": 15, "Si": 79}, "density_g_per_cm3": 2.346, "youngs_modulus_gpa": 105.742, "mean_coordination": 3.851, "mean_bond_length_angstrom": 2.182, "formation_energy_ev_per_atom": -0.038, "pressure_gpa": 2.612, "bulk_modulus_gpa": 77.704, "shear_modulus_gpa": 41.526, "failures": [], "structure_from_the_learned_potential": {"cubic_cell_side_angstrom": 12.008, "positions_angstrom": {"H": [[9.716, 3.303, 5.909], [7.521, 3.138, 2.35], [3.363, 2.62, 3.539], [1.136, 2.654, 6.15], [2.058, 1.017, 4.765], [10.189, 0.409, 8.595], [5.161, 1.391, 4.441], [7.313, 6.416, 11.374], [4.391, 11.686, 5.866], [11.964, 2.147, 4.405], [0.721, 8.071, 5.013], [7.828, 3.776, 4.97], [10.354, 1.053, 6.372], [5.829, 5.464, 9.842], [2.857, 7.323, 7.637], [10.943, 3.623, 7.377], [10.769, 0.788, 2.748]], "N": [[8.246, 0.82, 10.279], [5.927, 3.204, 6.682], [4.052, 1.657, 10.1], [5.733, 0.669, 7.974], [10.994, 3.074, 1.696], [6.348, 2.945, 9.43], [7.968, 10.751, 0.094], [8.234, 1.783, 7.599], [6.116, 10.907, 10.066], [5.544, 9.871, 7.364], [3.41, 2.096, 7.39], [3.777, 4.95, 7.486], [6.127, 1.149, 11.902], [8.07, 10.985, 8.189], [9.094, 1.191, 0.892]], "Si": [[9.227, 7.838, 2.11], [3.43, 3.762, 4.5], [5.646, 8.124, 7.83], [4.615, 10.113, 10.474], [2.192, 3.765, 0.264], [8.305, 4.187, 11.563], [11.141, 8.998, 2.668], [11.979, 11.236, 7.632], [5.543, 5.293, 1.974], [1.786, 5.135, 10.416], [5.277, 5.216, 4.247], [1.236, 5.517, 1.762], [6.173, 0.956, 3.438], [0.71, 0.888, 4.166], [4.723, 9.454, 2.341], [0.333, 1.239, 8.753], [8.236, 5.383, 7.766], [0.265, 2.356, 0.699], [8.766, 9.504, 8.934], [9.911, 5.939, 5.178], [10.149, 5.563, 11.648], [1.795, 8.929, 11.967], [9.191, 1.947, 6.144], [11.05, 4.81, 1.679], [9.085, 11.482, 1.208], [3.983, 6.62, 6.953], [4.8, 7.867, 10.039], [3.187, 0.397, 1.234], [8.294, 9.234, 11.232], [3.633, 9.118, 4.357], [9.348, 5.664, 2.951], [4.535, 3.652, 0.645], [11.326, 10.827, 1.205], [3.708, 6.843, 4.693], [7.056, 11.896, 11.138], [0.416, 7.666, 1.277], [1.81, 9.768, 7.482], [5.25, 1.509, 1.394], [9.87, 1.901, 2.282], [11.104, 9.611, 9.091], [10.589, 4.936, 7.971], [6.89, 4.454, 5.904], [11.276, 2.348, 10.54], [5.05, 10.364, 5.75], [0.109, 10.307, 11.107], [11.507, 4.628, 10.106], [7.934, 7.715, 7.618], [0.451, 6.191, 7.396], [0.144, 6.447, 5.145], [0.838, 8.046, 8.694], [7.385, 8.305, 3.456], [2.432, 7.385, 10.366], [5.87, 7.541, 1.784], [2.762, 1.511, 11.251], [10.168, 7.851, 11.976], [9.091, 1.948, 11.318], [5.444, 2.384, 10.798], [3.081, 10.956, 8.945], [7.67, 4.505, 1.777], [0.934, 0.453, 1.898], [1.919, 5.509, 3.982], [11.844, 11.077, 5.337], [8.361, 1.464, 4.041], [1.723, 2.579, 7.512], [8.745, 0.498, 8.669], [6.372, 10.554, 3.741], [8.629, 11.214, 3.51], [6.577, 7.689, 11.593], [1.452, 11.962, 10.245], [4.079, 0.959, 8.49], [8.784, 7.985, 5.415], [7.0, 4.552, 9.671], [1.529, 9.474, 5.2], [3.599, 10.283, 0.539], [10.104, 9.795, 4.593], [4.208, 3.449, 6.661], [2.153, 4.75, 8.167], [6.342, 11.088, 8.337], [6.58, 2.169, 7.897]]}}, "structure_relaxed_by_dft": {"cubic_cell_side_angstrom": 12.008, "positions_angstrom": {"H": [[9.715, 3.294, 5.909], [7.541, 3.122, 2.334], [3.338, 2.671, 3.542], [1.119, 2.631, 6.145], [2.082, 0.947, 4.824], [10.199, 0.377, 8.608], [5.068, 1.5, 4.41], [7.336, 6.405, 11.311], [4.348, 11.706, 5.903], [0.005, 2.166, 4.422], [0.71, 8.105, 5.035], [7.825, 3.758, 4.955], [10.362, 1.02, 6.35], [5.814, 5.453, 9.803], [2.869, 7.376, 7.674], [10.943, 3.591, 7.372], [10.756, 0.816, 2.808]], "N": [[8.263, 0.812, 10.284], [5.927, 3.219, 6.695], [4.076, 1.653, 10.091], [5.737, 0.672, 7.978], [10.975, 3.08, 1.732], [6.373, 2.937, 9.435], [8.017, 10.735, 0.07], [8.249, 1.779, 7.595], [6.147, 10.882, 10.056], [5.545, 9.87, 7.348], [3.403, 2.108, 7.39], [3.758, 4.967, 7.48], [6.139, 1.118, 11.913], [8.076, 10.988, 8.159], [9.094, 1.191, 0.903]], "Si": [[9.212, 7.881, 2.056], [3.416, 3.804, 4.506], [5.648, 8.126, 7.822], [4.627, 10.11, 10.459], [2.183, 3.721, 0.262], [8.312, 4.183, 11.55], [11.121, 8.983, 2.706], [0.019, 11.251, 7.676], [5.533, 5.262, 1.981], [1.803, 5.104, 10.419], [5.284, 5.255, 4.268], [1.249, 5.539, 1.724], [6.126, 1.006, 3.479], [0.722, 0.876, 4.208], [4.745, 9.421, 2.341], [0.308, 1.273, 8.757], [8.267, 5.386, 7.772], [0.273, 2.339, 0.755], [8.785, 9.515, 8.9], [9.876, 5.906, 5.12], [10.171, 5.55, 11.642], [1.812, 8.932, 11.962], [9.202, 1.929, 6.141], [11.053, 4.821, 1.679], [9.122, 11.479, 1.188], [3.955, 6.638, 6.966], [4.795, 7.858, 10.034], [3.179, 0.373, 1.225], [8.301, 9.231, 11.178], [3.622, 9.132, 4.359], [9.32, 5.72, 2.888], [4.513, 3.623, 0.64], [11.345, 10.802, 1.227], [3.677, 6.86, 4.708], [7.077, 11.877, 11.14], [0.386, 7.68, 1.247], [1.865, 9.774, 7.498], [5.239, 1.488, 1.397], [9.844, 1.909, 2.308], [11.127, 9.624, 9.116], [10.612, 4.91, 7.985], [6.904, 4.452, 5.902], [11.3, 2.333, 10.584], [5.024, 10.393, 5.745], [0.138, 10.344, 11.126], [11.521, 4.606, 10.106], [7.93, 7.719, 7.604], [0.429, 6.214, 7.387], [0.106, 6.445, 5.124], [0.865, 8.064, 8.694], [7.389, 8.254, 3.441], [2.441, 7.358, 10.373], [5.885, 7.5, 1.759], [2.78, 1.512, 11.253], [10.161, 7.837, 11.928], [9.1, 1.948, 11.331], [5.462, 2.365, 10.799], [3.076, 10.974, 8.982], [7.663, 4.492, 1.762], [0.935, 0.424, 1.933], [1.899, 5.542, 3.972], [11.798, 11.1, 5.395], [8.337, 1.424, 4.062], [1.706, 2.585, 7.507], [8.759, 0.495, 8.669], [6.333, 10.582, 3.739], [8.588, 11.185, 3.469], [6.59, 7.669, 11.561], [1.446, 12.006, 10.249], [4.076, 0.967, 8.488], [8.79, 7.98, 5.413], [7.0, 4.558, 9.658], [1.519, 9.499, 5.215], [3.64, 10.279, 0.532], [10.072, 9.815, 4.607], [4.206, 3.462, 6.661], [2.122, 4.754, 8.164], [6.349, 11.09, 8.324], [6.594, 2.167, 7.897]]}}, "run_times": ["melt and quenches on learned NEPs in LAMMPS, and an anneal on PET-MAD-S 1.6, 6 runs (110 to 116 atoms): 2,909 to 6,632 s each on 4 vCPUs (AMD EPYC, Intel Xeon).", "r²SCAN+rVV10 relaxation in VASP, 6 runs (110 to 116 atoms): 461 to 898 s each on 16 vCPUs (AMD EPYC, Intel Xeon).", "r²SCAN response to a field in VASP, 4 runs (110 to 116 atoms): 769 to 3,174 s each on 16 vCPUs (AMD EPYC, Intel Xeon).", "r²SCAN+rVV10 force constants in VASP, 4 runs (110 to 116 atoms): 926 to 1,084 s each on 16 vCPUs (AMD EPYC).", "r²SCAN+rVV10 elastic constants in VASP, 6 runs (110 to 116 atoms): 1,060 to 3,581 s each on 16 vCPUs (AMD EPYC).", "HSE06 levels in VASP, 4 runs (110 to 116 atoms): 128 to 179 s each on 16 vCPUs (AMD EPYC, Intel Xeon).", "r²SCAN optical spectrum in VASP, 4 runs (110 to 116 atoms): 423 to 787 s each on 16 vCPUs (AMD EPYC, Intel Xeon).", "r²SCAN response to a field in VASP (again, by damped steps, as the Born charges had missed their sum rule) (110 atoms): 7,096 s on 16 vCPUs (AMD EPYC)."]}